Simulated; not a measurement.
{"property": "core-level binding energies and their shifts (XPS)", "surface": "amorphous SiO₂ with 4.1 Si–CH₃ per nm²", "species": "Hf(OEt)4 (tetraethoxohafnium), adsorbed whole. Its Hf is bonded to 1 O of the surface.", "structure_from": "r²SCAN+rVV10 in our DFT code relaxed it, after a search with a learned potential. It's the lowest structure found in which the adsorbate stays whole, and its reactions, which may lead lower, weren't searched for. In that functional it lies at -0.95 eV from the clean slab and the free adsorbate.", "series": ["Core levels after adsorption of compounds of Hf on amorphous SiO₂ with 4.1 Si–CH₃ per nm², changing the ligands", "Core levels after adsorption of Hf(OEt)4 on the metals, nitrides and oxides that meet in selective deposition, changing the surface", "Core levels after adsorption of Hf(OEt)4 on amorphous SiO₂, changing how the surface is ended"], "slab": "The slab was cut from a glass that the learned potential PET-MAD-S 1.6 quenched from the melt, and that r²SCAN+rVV10 relaxed to zero stress. Its lower part is held, and the cut bonds there are capped with H or OH. That potential chose which silanols to condense, and annealed the top, and r²SCAN+rVV10 then chose among several forms. CH₃ took the place of every silanol's OH, and one Si bears two. The cell holds 2 copies of that patch, and the counts and areas in its description are for one. Here its cell has 112 O, 58 Si, 68 H, 20 C and Hf in all, on 2.90 nm², which makes 0.34 of the added species per nm². This is one patch of 1.5 nm² of one glass, whose sites differ from each other and from other patches'. It has strained small rings, and hollows about 5 Å deep. Its CH₃ are crowded, so taking one off can also release strain.", "definition": "A binding energy is the energy that takes one electron out of that atom's core shell, with the other electrons relaxed and the nuclei held, as in the main line of an X-ray photoelectron spectrum (XPS). It counts from the clean face's vacuum level, with the substrate's own lines held where they are on the clean face, as spectra are aligned in practice. A measured spectrum counts from the sample's Fermi level, and so lies several eV lower, so it's the distances between the lines here, the substrate's included, that compare with one. A shift is this line less the other, so that a positive one is a higher binding energy. Its initial-state part is the change in the depth of the shell's Kohn–Sham level without a hole, and its final-state part is the rest, which is negative where the hole is better screened. Satellites, multiplets and vibrations are left out.", "method": "Plane-wave PAW DFT in VASP 6.6.1, in r²SCAN, HSE06 and PBEsol, all on that one structure, with a cutoff of 450 eV, real-space projectors, Gaussian smearing of 0.05 eV, the Γ point, and the Coulomb kernel cut off across the vacuum. The PAW files are O, Si_GW, H, C and Hf_sv_GW. Each energy is the difference of two self-consistent total energies, with and without the hole (ΔSCF). The hole is spherical and has no spin, and the rest of the core is frozen. The runs have no spin. The electron leaves the slab. Our own classical correction turns the thin slab, with a hole in every cell, into a thick solid with one hole. It treats the hole as a charge in a layered dielectric (after Komsa and Pasquarello, Phys. Rev. Lett. 110, 095505, 2013), whose permittivity is the slab's own answer to a field in r²SCAN. With a hole the bands' fillings are held, with few or no empty bands, so VASP's warnings of too few bands and of their order are expected. The energy is minimised until a step gains under 3 meV, or for at most 16 steps (twice, if those still gain over 30), in PBEsol from the ground state's orbitals, and then in each other functional from the last one's. That aims at the state which grows out of the ground state, though where the hole pulls an empty level down, electrons can drift into it. Charges are Bader's, from critic2, and count the hole's own. They're only a rough guide to a shift, since a hole makes its atom's basin swell, and the border between two atoms of one element moves easily. So a species' gain of Bader electrons overstates what the hole draws from the slab, most of all where its atom is bonded to the surface. A bond here is a distance within about 0.4 Å of the sum of two covalent radii.", "scale": "The calculation gives only differences, so each functional is made to match one measured line of each element, which no shift depends on: Hf 4f7/2 at 14.2 eV from the Fermi level in hafnium (as given by the X-Ray Data Booklet), with HSE06 made to match r²SCAN on HfCl4 gas instead; O 1s at 539.9 eV in H2O gas (as given by Ozaki et al., 2016); C 1s at 290.84 eV in CH4 gas (as given by Wang and Chong, 2025); Si 2p3/2 at 107.1 eV in SiH4 gas (our estimate from the 107.3 eV that Ozaki et al., 2016 give for Si 2p, which we take for the doublet's centre). ", "known_errors": "Our lab check was on OH, water and small molecules on oxides, half of them on TiO₂. r²SCAN missed 14 measured shifts between two lines of one element in one sample by 0.30 eV on average, or 11% of their mean size (HSE06 by 0.31 eV and PBEsol by 0.29 eV), and by 1.1 at most, and had the right sign in 14 of the 14 of 0.2 eV or more. It missed 4 distances between lines of unlike elements by 0.34 eV on average, or 0.16% (HSE06 by 0.26 eV and PBEsol by 0.53 eV), and by 0.5 at most. That met our own marks. It had no case like this one, with such a species on this sort of substrate, so these values' errors may be larger. A transition metal's own line in a compound is less sure: r²SCAN missed 6 measured shifts of Ti, Cr, Fe and Co between gases by 0.45 eV on average, or 18% (HSE06 by 0.30 eV). The scale of Hf is set in a metallic crystal, and carries over to other materials less well. On such scales r²SCAN's binding energies of gases were off from measurements by -0.1 to +0.1 eV for Sn, -1.2 to -0.3 eV for Ti, -1.1 to -0.3 eV for Cr, +0.3 to +0.4 eV for Fe and +0.2 to +0.9 eV for Co (at most 0.3%), and no other element was tested. A distance between such a line and another element's has that error too, and shifts between like compounds should be surer. On the molecules by which we chose the PAW files, r²SCAN's shifts differed on average from those of all-electron PySCF, whose whole core relaxes, by 0.04 eV for Hf (2%; 3 molecules; 0.25 eV in the final-state part alone), 0.03 eV for O (2%; 8 molecules; 0.05 eV in the final-state part alone), 0.05 eV for C (1%; 10 molecules; 0.03 eV in the final-state part alone) and 0.18 eV for Si (7%; 6 molecules; 0.11 eV in the final-state part alone). In tests on a few insulators and semiconductors, a line moved by 0.03 eV on average and 0.16 at most with the holes twice as far apart, at the same coverage (21 holes, in PBEsol); by 0.03 eV on average and 0.10 at most with a thicker slab (9 holes, in PBEsol); by 0.01 eV on average and 0.08 at most with a finer k-mesh (15 holes, in PBEsol); by 0.03 eV on average and 0.13 at most with a cutoff of 600 eV and exact projectors (9 holes, in r²SCAN). Between our thin slabs of one compound, the distance of the substrate's own lines from each other varies by up to about 0.4 eV (0.7 in SrTiO₃). No shift of a surface species from a free molecule was checked against measurements, and such a one also has the error of the face's vacuum level. The lines are for this coverage, and include the field of the species in the other cells. In three PBEsol tests outside metals, a quarter of the coverage moved a line by 0.14 to 0.37 eV, or 14 to 27% of the species' change to the vacuum level. A line also depends on its structure: bonds 0.02 Å shorter moved one molecule's Hf 4f by 0.22 eV.", "substrate": {"about": "Its own lines are of a hole on one atom near the clean slab's middle, which is only 5 Å under its outermost atoms, moved by their initial-state shifts to the mean of that element's atoms there.", "binding_energy_eV": {"Si 2p3/2": {"r²SCAN": 108.09, "HSE06": 108.1, "PBEsol": 107.83}, "O 1s": {"r²SCAN": 537.34, "HSE06": 537.28, "PBEsol": 537.31}}, "standard_deviation_of_those_atoms'_levels_in_r²SCAN_eV": {"Si": 0.22, "O": 0.18}, "electronic_permittivity_in_the_slab's_middle_in_r²SCAN": 2.3, "change_of_the_vacuum_level_from_the_clean_face's_in_r²SCAN_eV": 0.09}, "lines": [{"line": "Hf 4f7/2", "atom": "Hf1", "which_is": "Hf in Hf(OEt)4, bonded to 4 O, and to O of the surface", "atoms_like_it_with_itself": 1, "bond_lengths_ang": {"O": [1.92, 1.93, 1.95, 1.96], "surface O": [2.65]}, "height_over_the_clean_face's_outermost_heavy_atom_ang": 1.0, "binding_energy_eV": {"r²SCAN": 20.62, "HSE06": 20.64, "PBEsol": 20.28}, "shifts": [{"from": "free Hf(OEt)4's Hf bonded to 4 O", "eV": {"r²SCAN": -0.73, "HSE06": -0.73, "PBEsol": -0.75}, "initial-state_part_in_r²SCAN_eV": -0.12, "final-state_part_in_r²SCAN_eV": -0.61}], "in_r²SCAN": {"bader_charge_without_and_with_the_hole_e": [2.58, 2.73], "species'_gain_of_bader_electrons_with_the_hole": 0.07, "correction_for_the_hole's_images_already_included_eV": 1.56}}, {"line": "O 1s", "atom": "O2", "which_is": "O in Hf(OEt)4, bonded to C and Hf", "atoms_like_it_with_itself": 4, "bond_lengths_ang": {"C": [1.4], "Hf": [1.93]}, "height_over_the_clean_face's_outermost_heavy_atom_ang": 2.6, "binding_energy_eV": {"r²SCAN": 535.71, "HSE06": 535.69, "PBEsol": 535.83}, "shifts": [{"from": "the substrate's own line", "eV": {"r²SCAN": -1.62, "HSE06": -1.59, "PBEsol": -1.47}, "initial-state_part_in_r²SCAN_eV": -1.28, "final-state_part_in_r²SCAN_eV": -0.34}, {"from": "free Hf(OEt)4's O bonded to C and Hf (the mean of 4 such atoms, at 536.63 eV in r²SCAN, which lie from 536.56 to 536.74)", "eV": {"r²SCAN": -0.91, "HSE06": -0.92, "PBEsol": -0.91}, "initial-state_part_in_r²SCAN_eV": -0.38, "final-state_part_in_r²SCAN_eV": -0.53}], "in_r²SCAN": {"bader_charge_without_and_with_the_hole_e": [-1.23, -0.71], "species'_gain_of_bader_electrons_with_the_hole": 0.06, "range_of_the_like_atoms'_initial-state_shifts_from_this_one_eV": [-0.07, 0.15], "correction_for_the_hole's_images_already_included_eV": 1.62}}, {"line": "C 1s", "atom": "C3", "which_is": "C in Hf(OEt)4, bonded to 2 H, O and C", "atoms_like_it_with_itself": 4, "bond_lengths_ang": {"H": [1.1, 1.1], "O": [1.39], "C": [1.52]}, "height_over_the_clean_face's_outermost_heavy_atom_ang": 1.2, "binding_energy_eV": {"r²SCAN": 290.92, "HSE06": 290.96, "PBEsol": 290.89}, "shifts": [{"from": "free Hf(OEt)4's C bonded to 2 H, O and C", "eV": {"r²SCAN": -0.93, "HSE06": -0.94, "PBEsol": -0.96}, "initial-state_part_in_r²SCAN_eV": -0.26, "final-state_part_in_r²SCAN_eV": -0.67}], "in_r²SCAN": {"bader_charge_without_and_with_the_hole_e": [0.61, -0.51], "species'_gain_of_bader_electrons_with_the_hole": 0.06, "range_of_the_like_atoms'_initial-state_shifts_from_this_one_eV": [-0.07, 0.19], "correction_for_the_hole's_images_already_included_eV": 1.55}}, {"line": "C 1s", "atom": "C4", "which_is": "C in Hf(OEt)4, bonded to 3 H and C", "atoms_like_it_with_itself": 4, "bond_lengths_ang": {"H": [1.09, 1.09, 1.09], "C": [1.52]}, "height_over_the_clean_face's_outermost_heavy_atom_ang": 0.5, "binding_energy_eV": {"r²SCAN": 289.41, "HSE06": 289.43, "PBEsol": 289.4}, "shifts": [{"from": "free Hf(OEt)4's C bonded to 3 H and C", "eV": {"r²SCAN": -0.96, "HSE06": -0.97, "PBEsol": -0.99}, "initial-state_part_in_r²SCAN_eV": -0.21, "final-state_part_in_r²SCAN_eV": -0.75}], "in_r²SCAN": {"bader_charge_without_and_with_the_hole_e": [0.01, -1.1], "species'_gain_of_bader_electrons_with_the_hole": 0.04, "range_of_the_like_atoms'_initial-state_shifts_from_this_one_eV": [-0.02, 0.06], "correction_for_the_hole's_images_already_included_eV": 1.52}}, {"line": "O 1s", "atom": "O5", "which_is": "surface O bonded to 2 Si, and to Hf of the species", "atoms_like_it_with_itself": 1, "bond_lengths_ang": {"Si": [1.62, 1.64], "species Hf": [2.65]}, "height_over_the_clean_face's_outermost_heavy_atom_ang": -1.5, "binding_energy_eV": {"r²SCAN": 537.34, "HSE06": 537.31, "PBEsol": 537.31}, "shifts": [{"from": "the substrate's own line", "eV": {"r²SCAN": 0.01, "HSE06": 0.04, "PBEsol": 0.01}, "initial-state_part_in_r²SCAN_eV": 0.06, "final-state_part_in_r²SCAN_eV": -0.05}], "in_r²SCAN": {"bader_charge_without_and_with_the_hole_e": [-1.62, -0.92], "correction_for_the_hole's_images_already_included_eV": 1.41}}], "agreement_of_the_functionals": {"shifts_whose_sign_they_agree_on": 5, "shifts_whose_sign_they_disagree_on": 0, "other_shifts_within_0.1_eV_of_zero_in_one_or_more": 1, "their_mean_span": "0.05 eV, or 5% of the shifts' mean size"}, "clean_face's_top_atoms'_binding_energies_in_r²SCAN_eV": ["C bonded to 3 H and Si, 0.7 Å deep: 289.31", "O bonded to 2 Si, 1.6 Å deep: 537.11"], "structure": {"about": "In Å, with z along the outward normal. The atoms with lines are numbered, and the rest of the species and the slab's nearest atoms follow.", "cell_ang": [[16.904, 0.0, 0.0], [-0.008, 17.164, 0.0], [0.0, 0.0, 25.0]], "atoms": ["Hf1 0.00 0.00 0.00", "O2 0.30 0.90 1.68", "C3 -2.93 -1.50 0.24", "C4 -2.78 -2.84 -0.46", "O5 -0.08 -1.04 -2.44", "C 2.68 -1.56 2.14", "C 2.29 -2.16 0.81", "O 1.41 -1.33 0.09", "H 3.37 -2.22 2.67", "H 3.17 -0.59 2.00", "H 1.80 -1.40 2.77", "H 3.18 -2.35 0.20", "H 1.81 -3.14 0.97", "C -1.28 2.67 2.13", "C 0.02 1.99 2.51", "H -2.11 1.96 2.20", "H -1.23 3.03 1.10", "H -1.49 3.51 2.79", "H -0.03 1.64 3.55", "H 0.85 2.71 2.45", "C 1.68 3.30 -0.82", "C 0.91 2.49 -1.84", "O 0.10 1.52 -1.23", "H 1.00 3.84 -0.16", "H 2.30 2.64 -0.20", "H 2.34 4.02 -1.32", "H 1.60 2.00 -2.54", "H 0.28 3.16 -2.44", "O -1.74 -0.78 0.21", "H -2.51 -2.70 -1.50", "H -2.00 -3.43 0.03", "H -3.71 -3.41 -0.42", "H -3.72 -0.91 -0.24", "H -3.24 -1.65 1.28", "Si -1.14 -0.41 -3.49", "Si 1.31 -1.70 -3.02", "H -1.81 3.47 -1.56", "H 3.85 -0.15 -0.20", "H 1.33 -3.43 -1.33", "H 4.21 1.32 -1.09", "O 2.40 -0.59 -2.58", "O -2.45 -0.10 -2.59", "O -1.48 -1.60 -4.55", "O -5.09 0.38 -2.05", "O 1.21 -1.60 -4.68", "H -1.03 -5.05 -1.82", "O -0.55 0.92 -4.20", "H -6.13 -1.91 -0.95", "H 2.28 6.70 -0.87", "O 0.37 3.30 -5.22", "H -3.12 4.19 -0.62", "C 1.44 -3.42 -2.42", "H 0.70 6.43 -1.60", "H -1.66 5.13 -0.97", "H -1.45 -6.29 -0.65", "Si -3.96 -0.06 -3.12", "O 4.40 -2.19 -2.57", "O -4.37 -1.57 -3.62"]}, "run_times": ["the ground state of a slab in VASP, in PBEsol and then r²SCAN and then HSE06, with its answer to a field (259 atoms): 10,647 s on 16 vCPUs (AMD EPYC).", "a core hole of a slab in VASP, in PBEsol and then r²SCAN and then HSE06, 5 runs (259 atoms): 4,432 to 5,030 s each on 16 vCPUs (AMD EPYC, Intel Xeon)."]}